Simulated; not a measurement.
{"formula": "RbLi(BH4)2", "space_group": "Cmc2_1", "property": "spin–orbit splittings at the band edges", "method": {"name": "r²SCAN with spin–orbit coupling", "program": "dft", "known_error": "In our tests on 11 semiconductors with no atom heavier than tellurium, r²SCAN's split-off energies were typically 5% under the measured ones (in Carrier and Wei, arXiv:cond-mat/0403409), while its gaps are usually too narrow, and its spin splittings have had only one test against measurement (Sakano et al., arXiv:1205.3005)."}, "notes": ["The bands, and so the gap, were made self-consistent with spin–orbit coupling, with no atom moved.", "Coordinates of k are in the reciprocal axes of the conventional cell.", "The remaining notes are on the crystal's structure and ground state.", "The gap in r²SCAN is typically 20 to 30% too narrow, by our tests."], "caution": "The crystal's structure or ground state is in some doubt; see the notes after the results.", "structure": {"cell": {"a": 4.5, "b": 14.2, "c": 7.838}, "sites": [["Rb", "4a", 0, 0.1269, 0], ["Li", "4a", 0, 0.3961, 0.0558], ["B", "4a", 0, 0.1881, 0.5843], ["B", "4a", 0, 0.4845, 0.7778], ["H", "4a", 0, 0.102, 0.5759], ["H", "4a", 0, 0.2218, 0.4412], ["H", "4a", 0, 0.4306, 0.3028], ["H", "4a", 0, 0.4692, 0.6246], ["H", "8b", 0.2191, 0.2133, 0.6648], ["H", "8b", 0.2239, 0.4505, 0.839]], "relaxed_in": "r²SCAN", "starting_structure": "a calculated one from the Materials Cloud three-dimensional crystals database, as copied in the data set Massive Atomic Diversity"}, "values": {"r²SCAN_gap_without_the_coupling_eV": 6.31, "r²SCAN_gap_with_the_coupling_eV": 6.31, "valence_top_at": "near k = (0.5, 0, 0)", "conduction_bottom_at": "zone-boundary point k = (0, 1, 0)", "valence_spin_splitting_meV": 0, "conduction_spin_splitting_meV": 0, "conduction_spin_splitting_coefficient_α_eV_Å": "under 0.05"}, "ground_state": {"method": "r²SCAN", "program": "dft", "energy_above_hull_meV_per_atom": 9, "magnetic_order": "none"}, "notes_on_the_results": {"notes": ["Without the coupling, neither edge is a threefold level that lies clear of the other bands, so no split-off energy is given.", "Spins at the valence edge: the band's two branches lie within 1 meV of each other. The edge is a valley away from the k-points at which time reversal makes them meet, so it has no linear coefficient.", "Spins at the conduction edge: the band's two branches lie within 1 meV of each other. Near the zone-boundary point k = (0, 1, 0) they have no splitting that is linear in k, or one with a coefficient under 0.05 eV Å. The fit gives about 0.006, which is too small to be resolved here.", "The remaining notes are on the crystal's structure and ground state.", "The crystal lies 9 meV per atom above another structure of this formula, one built by analogy with a form of KLiB₂H₈, in space group Pnma."]}, "run_times": {"this_property": ["r²SCAN+SOC single point with band energies (24 atoms, 45 k-points, with a search for the band edges over many further k-points): 23 s on 16 vCPUs (AMD EPYC)."]}}